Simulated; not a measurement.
{"formula": "NiAl", "space_group": "Pm-3m", "property": "the elastic constants, and the bulk, shear and Young's moduli", "method": {"name": "small strains, starting from the crystal as relaxed in BLYP", "program": "our DFT code", "run_in": "BLYP", "as_run": ["Our DFT code strained the relaxed crystal, in BLYP."], "in_general": "The cell is strained slightly along each independent direction, its atoms are relaxed, and the elastic constants are read from the stresses, in the ground state's own method and magnetic order. The moduli are Hill's means for a dense polycrystal at 0 K. They say how a perfect crystal gives at first, and nothing of when it yields or breaks. Our DFT code, VASP or ABINIT gives the forces and stresses, and our own scripts fit the constants to them. Outside our DFT code they also relax the atoms, and they correct VASP's stress for its cutoff."}, "notes": ["Our DFT code strained the relaxed crystal, in BLYP."], "caution": "Some of these results are doubtful; see the notes after them.", "values": {"bulk_modulus_in_GPa": 144, "shear_modulus_in_GPa": 58, "Young's_modulus_in_GPa": 153}, "structure": {"cell": {"a": 2.922}, "sites": [["Ni", "1a", 0, 0, 0], ["Al", "1b", 0.5, 0.5, 0.5]], "relaxed_in": "BLYP", "starting_structure": "a measured one from the Crystallography Open Database"}, "notes_on_the_results": {"notes": ["Elastic constants in GPa (atoms relaxed under strains of about 2%): C₁₁ = 182, C₁₂ = 125, C₄₄ = 92.2.", "A polycrystal, by Hill's mean: bulk modulus 144 GPa, shear modulus 57.8 GPa, Young's modulus 153 GPa, Poisson's ratio 0.32. The crystal is so anisotropic that the mean is only a rough guide, since Reuss's and Voigt's bounds put the shear modulus between 48.9 and 66.8 GPa."]}, "run_times": {"this_calculation": ["Our DFT code, BLYP relaxation in a fixed cell for the elastic constants, 2 runs (2 atoms, 28×28×28 k-mesh, 1 step): 4 to 5 s each on 16 vCPUs (AMD EPYC)."]}}